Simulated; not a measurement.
{"formula": "C18H20CuN6O8", "space_group": "P-1", "property": "magnetic ordering temperature, exchange couplings and magnons", "method": {"name": "r²SCAN+rVV10 fit to collinear orders' energies, with a classical Monte Carlo", "program": "The DFT code and UppASD 6.0.2", "known_error": "Our tests had too few crystals with such spins to give its error."}, "notes": ["These values belong to the calculated collinear order, which may well not be the real one, and another order would have others.", "The couplings are from the energies of collinear orders, with the relaxed crystal held. 14 runs were made, in cells of up to 106 atoms. The k-meshes have 12 to 16 points.", "This fit gave KCuF₃ five times its measured temperature, so with spins on Cu its temperatures may be far too high.", "The model leaves out anisotropy, which can hold a collinear order against a small gain.", "The Curie–Weiss temperature is much rougher than an ordering temperature, and can have the wrong sign where couplings compete.", "A coupling's neighbours are the number of such pairs that an atom of its first site has, on average.", "With the same couplings, quantum spins S would have mean-field and Curie–Weiss temperatures (S + 1)/S times as large as these classical ones.", "The remaining notes are on the crystal's structure and ground state.", "r²SCAN binds monovalent Cu in oxides too weakly against divalent Cu and the metal, by about 0.1 eV for each Cu atom in our test against measurement. So it makes Cu₂O unstable against CuO and Cu, though the real one is stable.", "Without a U, the gap in r²SCAN+rVV10 of a compound with moments on an open d shell can be several times too narrow.", "r²SCAN+rVV10 can choose the wrong magnetic order, or give one to a crystal that really has none."], "caution": "Some of these results are doubtful; see the notes after them.", "values": {"curie_temperature_K": null, "mean_field_temperature_K": null, "curie_weiss_temperature_K": -0.51, "model_keeps_the_order": false, "magnon_bandwidth_meV": null, "mean_spins_with_what_they_induce_μB": {"Cu": 1.0}, "chief_couplings": [{"pair": "Cu–Cu", "distance_Å": 6.78, "neighbours": 2, "J_meV": 0.0}, {"pair": "Cu–Cu", "distance_Å": 7.57, "neighbours": 2, "J_meV": -0.07}]}, "structure": {"cell": {"a": 6.122, "b": 6.78, "c": 11.851, "alpha": 82.87, "beta": 89.21, "gamma": 71.63}, "sites": [["Cu", "1a", 0, 0, 0], ["C", "2i", 0.0024, 0.7836, 0.4529], ["C", "2i", 0.0457, 0.8761, 0.2477], ["C", "2i", 0.0614, 0.3274, 0.3523], ["C", "2i", 0.148, 0.2426, 0.4618], ["C", "2i", 0.1749, 0.6139, 0.6716], ["C", "2i", 0.2368, 0.7345, 0.4766], ["C", "2i", 0.2833, 0.5142, 0.786], ["C", "2i", 0.3103, 0.0104, 0.7998], ["C", "2i", 0.3198, 0.6492, 0.5854], ["O", "2i", 0.1538, 0.5053, 0.8697], ["O", "2i", 0.2174, 0.2015, 0.0607], ["O", "2i", 0.2811, 0.7382, 0.0178], ["O", "2i", 0.4995, 0.4447, 0.7921], ["N", "2i", 0.0803, 0.1379, 0.6599], ["N", "2i", 0.0945, 0.044, 0.8418], ["N", "2i", 0.3087, 0.0667, 0.6894], ["H", "2i", 0.1009, 0.3041, 0.0996], ["H", "2i", 0.1781, 0.3515, 0.2861], ["H", "2i", 0.2311, 0.8224, 0.2469], ["H", "2i", 0.2381, 0.2864, -0.0091], ["H", "2i", 0.2526, 0.6324, 0.9761], ["H", "2i", 0.3303, 0.1953, 0.4817], ["H", "2i", 0.3539, 0.7624, 0.4118], ["H", "2i", 0.3665, 0.6642, 0.0905], ["H", "2i", 0.4665, 0.9424, 0.8519], ["H", "2i", 0.5011, 0.6075, 0.6061]], "relaxed_in": "r²SCAN+rVV10", "starting_structure": "a measured one from the Crystallography Open Database"}, "ground_state": {"method": "r²SCAN+rVV10", "program": "dft", "energy_above_hull_meV_per_atom": 205, "magnetic_order": "ferromagnetic", "kind_of_order_is_decided_in_this_method": false}, "notes_on_the_results": {"notes": ["They are fitted to E = −Σ J e·e over pairs of unit vectors, so a positive J favours parallel spins. There are 4 couplings, out to 11.9 Å, which take in those of longer bonds. Of the couplings, 2 are too small to tell from none, and taken as none. The fit misses the energies by 0.00 meV per spin, where those energies span 0.15 meV per spin. One of the orders lies 0.14 meV per spin below the calculated order.", "All of one atom's couplings add up to: Cu −0.13 meV.", "Cooled in UppASD, the model ends in a spiral or canted state, 0.14 meV per spin below this order. In that state the Cu–Cu pairs at 7.57 Å that are parallel in this order have a mean cosine of −1.00.", "In a classical Monte Carlo (UppASD) the cooled state orders at 0.12 K, against 0.57 K in mean field. Since that state isn't the collinear order that was calculated, neither of its temperatures is given as a value. In one direction its order has next to no stiffness, since its layers or chains are hardly coupled or since couplings cancel, and a lone layer or chain of such spins never quite orders. So the Monte Carlo's figure is only an estimate: the temperature at which the order spreads across the finite sample that was simulated, or across one of its layers. Whether and where the real crystal orders would depend on its anisotropy and on quantum fluctuations, which are left out.", "The remaining notes are on the crystal's structure and ground state.", "The magnetic order is undecided, since the lowest states are too close to rank with confidence.", "The gap depends on the order: in r²SCAN+rVV10 and on the same k-points, another state, with opposed spins and no net moment, has a gap that is 0.08 eV wider."]}, "run_times": {"this_property": ["r²SCAN+rVV10 single point, 14 runs (106 atoms, spin-polarised): from 16 s (12 k-points) to 34 s (16 k-points) on 16 vCPUs (AMD EPYC), summing to 5.6 min.", "UppASD, classical Heisenberg Monte Carlo temperature scan with the model's ground state (1 spin and 2 couplings per cell, supercells of some thousands of spins): 51 s on 16 vCPUs (AMD EPYC).", "Together these used 1.7 vCPU-hours."]}}